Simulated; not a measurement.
{"formula": "CuZnPdF6", "space_group": "C2/c", "property": "magnetic ordering temperature, exchange couplings and magnons", "method": {"name": "r²SCAN+U (U = 3 eV on Cu) fit to collinear orders' energies, with a classical Monte Carlo", "program": "The DFT code and UppASD 6.0.2", "known_error": "Our tests had too few crystals with such spins to give its error."}, "notes": ["These values belong to the calculated collinear order, which may well not be the real one, and another order would have others.", "The couplings are from the energies of collinear orders, with the relaxed crystal held. 23 runs were made, in cells of up to 36 atoms. The k-meshes have 24 to 48 points.", "The Curie–Weiss temperature is much rougher than an ordering temperature, and can have the wrong sign where couplings compete.", "With a U the couplings and magnons may still be too strong. Classical spins order too low, which can hide that in the temperature.", "The remaining notes are on the crystal's structure and ground state.", "r²SCAN+U can choose the wrong magnetic order, or give one to a crystal that really has none.", "Where Cu is beyond divalent, the gap and the moments can be false: r²SCAN with a U gave both to LaCuO₃, whose films are paramagnetic metals (Wang et al., arXiv:2504.07369, 2025).", "With a U, an order of the d orbitals can distort a crystal far more than it really does."], "caution": "Some of these results are doubtful; see the notes after them.", "values": {"curie_temperature_K": null}, "structure": {"cell": {"a": 5.38, "b": 8.85, "c": 9.219, "beta": 92.05}, "sites": [["Cu", "4e", 0, 0.3285, 0.25], ["Zn", "4e", 0, 0.6675, 0.25], ["Pd", "4a", 0, 0, 0], ["F", "8f", 0.1513, 0.4906, 0.3646], ["F", "8f", 0.1602, 0.1767, 0.8741], ["F", "8f", 0.1717, 0.1721, 0.3613]], "relaxed_in": "r²SCAN+U (U = 3 eV on Cu)", "starting_structure": "a calculated one from the Alexandria database"}, "ground_state": {"method": "r²SCAN+U", "program": "dft", "energy_above_hull_meV_per_atom": 30, "magnetic_order": "ferrimagnetic"}, "notes_on_the_results": {"notes": ["Without a U, this fit gave KCuF₃ five times its measured temperature, so with spins on Cu none of the figures below is given as a value.", "They are fitted to E = −Σ J e·e over pairs of unit vectors, so a positive J favours parallel spins. There are 16 couplings, out to 7.4 Å, which take in those of longer bonds. Of the couplings, 5 are too small to tell from none, and taken as none. The fit has no separate term for 4 bonds within that reach. The fit misses the energies by 0.02 meV per spin, where those energies span 25 meV per spin. The spins are Cu 1.0 and Pd 2.0 μB, by the orders' net moments.", "The chief couplings in meV, each with the first atom's number of such neighbours and how their spins lie: Cu–Pd −6.13 (2 at 3.71 Å, opposed), −7.47 (2 at 3.80 Å, opposed), +1.13 (2 at 3.91 Å, opposed), −0.20 (2 at 6.37 Å, opposed); Pd–Pd −0.04 (2 at 4.61 Å, parallel), −0.27 (2 at 5.18 Å, parallel), −0.15 (2 at 5.18 Å, parallel), −0.09 (2 at 5.38 Å, parallel), −1.23 (4 at 6.87 Å, parallel), −0.86 (2 at 6.96 Å, parallel); Cu–Cu −0.04 (2 at 7.42 Å, parallel).", "All of one atom's couplings add up to: Cu +25.3, Pd +17.6 meV. In such a sum each counts as positive where it favours this order. In the model, parallel spins lie 25 meV per spin above this order, with the structure held.", "Cooled in UppASD, the model ends in a spiral or canted state, 0.02 meV per spin below this order. That gain is 0.2% of the cooled state's energy. In that state the Cu–Pd pairs at 3.71 Å that are opposed in this order have a mean cosine of −0.94, and the Cu–Pd pairs at 3.91 Å that are opposed in this order have a mean cosine of −0.67. The gain is under twice what the fit misses its own energies by, so it doesn't show which state is really lower.", "In a classical Monte Carlo (UppASD) the cooled state orders at 32 K, against 84 K in mean field. That state isn't the collinear order that was calculated. The Curie–Weiss temperature is −103 K. In a ferrimagnet the Curie–Weiss temperature describes only the susceptibility far above the transition, and says little about the transition itself.", "With the same couplings, quantum spins that all had one S would have mean-field and Curie–Weiss temperatures (S + 1)/S times as large as these classical ones. But the model's moments differ in size, and if the real spins do too, no such factor holds.", "The remaining notes are on the crystal's structure and ground state.", "The crystal's relaxation began in space group P-31c with 18 atoms in the primitive cell, and didn't keep that symmetry.", "The crystal has moments on Pd, which has no U, and in our tests on such compounds the gap in r²SCAN+U was typically a third of HSE06's."]}, "run_times": {"this_property": ["r²SCAN+U single point, 2 runs (18 atoms, 48 k-points, spin-polarised): 34 to 36 s each on 4 vCPUs (AMD EPYC).", "r²SCAN+U single point, 21 runs (spin-polarised): from 18 s (18 atoms, 48 k-points) to 54 s (36 atoms, 36 k-points) on 16 vCPUs, summing to 13 min.", "UppASD, classical Heisenberg Monte Carlo temperature scan with the model's ground state and spin waves (4 spins and 32 couplings per cell, supercells of some thousands of spins): 47 s on 16 vCPUs (AMD EPYC).", "Together these used 3.8 vCPU-hours."]}}